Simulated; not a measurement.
{"formula": "Al4Cr2O9", "space_group": "P-3c1", "property": "orbital make-up of the electronic states", "method": {"name": "r²SCAN+U (U = 1 eV on Cr), with Löwdin's projections of the states", "program": "our DFT code", "known_error": "In our tests on eleven compounds of Cr to Ni, VASP's U, which acts on other orbitals than our DFT code's, gave the d states 1 to 9 points more of the valence edge, in one made the lowest empty state another band's, and moved the d states' centre up by up to 0.4 eV and the anion's p down by up to 0.6 in the five where those were compared, while another choice of orbitals often changes a share by 10 to 60% of itself."}, "notes": ["Our DFT code projects the states on free atoms' orbitals, made orthogonal by Löwdin's method, and our own script averages over energy, so counts and shares are approximate.", "A shell's centre is the mean energy of the middle 80% of its filled states, over all its element's atoms, and its marks are the means around their 10% and 90% points. Its count includes its share of the bonds, so a formally empty shell has one too.", "What a shell has below the lowest energy that is counted, as in the 2s bands of N, O and F, is left out, so its count can be short.", "Energies are from the valence-band top, and states are counted down to −12 eV. A shell may have gaps between its marks, so its centre is a mean and needn't be a level. Weight in a distant band can pull a mark far out, and the centre too.", "The U lowers the filled states of the shell that it acts on and raises the empty ones, so these figures depend on its size.", "The shares of the highest filled and the lowest empty state are means over any states that are degenerate with them. Those within 0.3 eV can differ, since a flatter band nearby can outweigh that state.", "The rest of the states lies in shells that aren't named, such as most elements' outer s, or in no orbital, as between the atoms. Most metals' empty p shells aren't projected on, so their neighbours' counts and shares take in part of that weight.", "The remaining notes are on the crystal's structure and ground state.", "In our tests on oxides, the gap in r²SCAN with a U missed measured ones by 0.5 eV on average, and was about as often too wide as too narrow.", "r²SCAN+U can choose the wrong magnetic order, or give one to a crystal that really has none."], "structure": {"cell": {"a": 4.843, "c": 13.16}, "sites": [["Al", "4d", "1/3", "2/3", 0.019], ["Al", "4d", "1/3", "2/3", 0.3176], ["Cr", "4c", 0, 0, 0.1505], ["O", "6f", 0.3191, 0, 0.25], ["O", "12g", 0.0279, 0.3724, 0.9179]], "relaxed_in": "r²SCAN+U (U = 1 eV on Cr)", "starting_structure": "a calculated one from the Alexandria database"}, "values": {"filled_shells": {"Al 3p": {"electrons_per_atom": 0.7, "centre_eV": -4.71, "lower_mark_eV": -6.4, "upper_mark_eV": -2.2}, "Cr 3d": {"electrons_per_atom": 4.1, "centre_eV": -1.98, "lower_mark_eV": -5.6, "upper_mark_eV": -0.2}, "O 2p": {"electrons_per_atom": 5.1, "centre_eV": -3.49, "lower_mark_eV": -6.3, "upper_mark_eV": -1.4}}, "shares_within_0.3_eV_of_the_valence_band_top_percent": {"Cr 3d": 61, "O 2p": 34, "Al 3p": 1, "the rest": 3}, "shares_within_0.3_eV_of_the_conduction_band_bottom_percent": {"Cr 3d": 70, "O 2p": 21, "Al 3p": 1, "the rest": 7}, "shares_of_the_highest_filled_state_percent": {"Cr 3d": 56, "O 2p": 41, "Al 3p": 1, "the rest": 2}, "shares_of_the_lowest_empty_state_percent": {"Cr 3d": 70, "O 2p": 18, "Al 3p": 2, "the rest": 9}}, "ground_state": {"method": "r²SCAN+U", "program": "our DFT code", "energy_above_hull_meV_per_atom": 16, "magnetic_order": "antiferromagnetic"}, "run_times": {"this_property": ["Our DFT code, r²SCAN+U single point with density of states (60 atoms, 45 k-points, 420-point k-mesh for the density of states, spin-polarised): 3.7 min on 16 vCPUs (AMD EPYC)."]}}